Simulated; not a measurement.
{"formula": "MnGaPa2O8", "space_group": "C2/m", "property": "effective masses", "method": {"name": "r²SCAN without spin–orbit coupling or phonons, as the bare bands' conductivity masses, averaged over each edge's carriers at 300 K", "program": "The DFT code and BoltzTraP2 26.3.1", "known_error": "We have no test on magnets or on bands as narrow as its holes', whose masses depend strongly on the functional, and whose real carriers often hop as small polarons."}, "notes": ["A carrier's mass is the harmonic mean over directions.", "The distance to the next band is the least at one k-point, among the states within 0.1 eV of the edge.", "The moments are held in their order, which a real crystal may have lost at 300 K. Another order, even of nearly the same energy, can halve or double a heavy mass.", "Values are capped at 50 mₑ. A heavier mass is only rough, and the interpolation's noise can make it far too light.", "In reality an actinide's 5f bands are much changed by spin–orbit coupling and by correlation, which are left out, so the figures for any edge that is made of them are only a rough guide.", "The remaining notes are on the crystal's structure and ground state.", "Few compounds of Pa have been made, so a missing competing phase is likelier than usual.", "r²SCAN can choose the wrong magnetic order, or give one to a crystal that really has none."], "caution": "The crystal's structure or ground state is in some doubt; see the notes after the results.", "structure": {"cell": {"a": 6.772, "b": 6.432, "c": 7.148, "beta": 95.26}, "sites": [["Mn", "2a", 0, 0, 0], ["Ga", "2c", 0, 0, 0.5], ["Pa", "4i", 0.4945, 0, 0.2512], ["O", "4g", 0, 0.2935, 0], ["O", "4h", 0, 0.2956, 0.5], ["O", "4i", 0.1787, 0, 0.2286], ["O", "4i", 0.1994, 0, 0.7119]], "relaxed_in": "r²SCAN", "starting_structure": "a calculated one from the Alexandria database"}, "values": {"electron_mass_mₑ": 2.4, "electron_masses_by_direction_mₑ": {"along b": 0.96, "at 3° from the normal to the bc plane": 7.1, "at 3° from c": 16}, "electron_density_of_states_mass_mₑ": 3.3, "effective_density_of_conduction_states_at_300_K_per_cm3": 1.5e+20, "distance_to_the_next_conduction_band_of_its_spin_eV": 0.82, "hole_mass_mₑ": 3.3, "hole_masses_by_direction_mₑ": {"along a": 1.3, "along b": 8.9, "normal to the ab plane": "over 50"}, "hole_density_of_states_mass_mₑ": 9.8, "effective_density_of_valence_states_at_300_K_per_cm3": 7.7e+20, "distance_to_the_next_valence_band_of_its_spin_eV": 0.0}, "ground_state": {"method": "r²SCAN", "program": "dft", "energy_above_hull_meV_per_atom": 114, "magnetic_order": "antiferromagnetic"}, "notes_on_the_results": {"notes": ["Holes: 1.27 mₑ along a, 8.93 along b and 80 normal to the ab plane, with a harmonic mean of 3.29. Their density-of-states mass, with all bands and valleys, is 9.80 mₑ. Two bands of one spin meet at the edge, to within 5 meV.", "The magnetic cell is twice as large as the crystal's primitive cell. That folds the bands, so the next band can be the same one, brought from another wavevector.", "The remaining notes are on the crystal's structure and ground state.", "Without a U, the gap in r²SCAN of a compound with moments on an open d shell can be several times too narrow."]}, "run_times": {"this_property": ["r²SCAN single point with band energies, 5 runs (24 atoms, 128 k-points, spin-polarised): from 72 s (bands at 58 k-points) to 3.6 min (bands at 320 k-points) on 16 vCPUs (Intel Xeon), summing to 11 min.", "BoltzTraP2, band interpolation and Boltzmann transport (24 atoms, 14 bands, 568 irreducible k-points): 7 s on 4 vCPUs (Intel Xeon).", "Together these used 3.1 vCPU-hours."]}}